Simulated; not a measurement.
{"formula": "Mn2Pd3O8", "space_group": "C2/m", "property": "band gap", "method": {"name": "HSE06, without phonons or spin–orbit coupling", "program": "dft", "known_error": "In our tests on 44 magnetic insulators of 3d metals, HSE06 missed the measured gap, mostly an edge of absorption, by 0.7 eV on average, and was usually too wide."}, "notes": ["HSE06's band edges were sought on its k-mesh, at points where the ground state's bands lie at or near their edges, and where its own levels pointed to a narrower gap. So a place that symmetry doesn't fix is usually taken from those bands, and is only rough.", "Coordinates of k are in the reciprocal axes of the conventional cell.", "The remaining notes are on the crystal's structure and ground state.", "r²SCAN+U can choose the wrong magnetic order, or give one to a crystal that really has none."], "structure": {"cell": {"a": 10.185, "b": 5.988, "c": 5.169, "beta": 104.13}, "sites": [["Mn", "4i", 0.2918, 0, 0.8887], ["Pd", "2a", 0, 0, 0], ["Pd", "4h", 0, 0.2523, 0.5], ["O", "4i", 0.1034, 0, 0.3825], ["O", "4i", 0.3948, 0, 0.6021], ["O", "8j", 0.1186, 0.2267, 0.8742]], "relaxed_in": "r²SCAN+U (U = 1.7 eV on Mn)", "starting_structure": "a calculated one from the Alexandria database"}, "values": {"band_gap_eV": 2.02, "gap_type": "indirect", "valence_top_at": "zone-boundary point k = (0, 0, 0.5)", "conduction_bottom_at": "near k = (0.44, 0, −0.4)", "least_direct_gap_eV": 2.16, "least_direct_gap_at": "near k = (0.25, 0, −0.39)", "sizes_of_the_largest_moments_within_atomic_spheres_μB": {"Mn": 4.04}}, "ground_state": {"method": "r²SCAN+U", "program": "dft", "energy_above_hull_meV_per_atom": 116, "band_gap_eV": 1.12, "magnetic_order": "antiferromagnetic"}, "run_times": {"this_property": ["HSE06 single point with band energies (13 atoms, 48 k-points, bands at 7 k-points, spin-polarised): 42 s on 16 vCPUs (AMD EPYC)."]}}